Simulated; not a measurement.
{"material": "Pt₃Sn on N-terminated diamond(001)", "family": "contacts to diamond", "design": {"semiconductor": "diamond", "face": "(001)", "contact": "Pt3Sn", "termination": "N"}, "name": "Pt₃Sn on N-terminated diamond(001)", "semiconductor": "diamond", "semiconductor_face": "(001)", "contact": "Pt3Sn", "contact_structure": "relaxed from COD 1523555", "contact_space_group": "Pm-3m", "spin": "none, so any magnetic order is left out", "terminating_element": "N", "segregated_element": null, "method": "Periodic cells of alternating semiconductor and contact, each with two interfaces and its own orientation of the contact, which takes the strain. The learned potential PET-MAD chose each cell's endings and arrangement. Our DFT code then relaxed all but the semiconductor's middle in r²SCAN (PAW, 480 eV). A barrier joins r²SCAN's Fermi level to the bulk's HSE06 band edges through the electrostatic potential in that middle, with spin–orbit coupling in the valence edge. It and the interface energy are means of the cell's two interfaces. The interface energy is against the bulk semiconductor and the strained contact, whose strain energy is the learned potential's, at the chemical potentials given, which are in the middle of any range that is left free, and against the pure element for any added atoms. That with no reservoir has each cell at the potentials that favour it least, of those that the two crystals allow. A relaxation has settled once its forces are under 0.12 eV/Å and the next step promises under 0.03 eV, or once they are under 0.35 eV/Å and two steps have gained under 0.03 eV.", "check_against_measurements": {"summary": "This method failed its comparison with measurements on such contacts. Against published hole barriers of 38 contacts on bare or terminated diamond, it was 0.62 eV off (root mean square), and 0.31 eV too high on average. The difference between two contacts or terminations was 0.66 eV off, which ties with the 0.67 eV of predicting none. Compounds and interface energies are unchecked. That comparison came before terminated faces were made to keep their order, and a rerun of most of those cases was no better. The calculated gap is 5.30 eV, against a measured 5.47 (as quoted by Baumann and Nemanich, Journal of Applied Physics 83, 2072, 1998). So these values are this method's, and aren't known to be a real contact's.", "properties": {}}, "notes": ["with one cell, the barrier is that of the arrangement found, and another search could give a different one", "every interface is clean and at 0 K; the search lets the outer 3 to 4 Å of each crystal mix, which for a reactive metal can take up most or all of the contact, as that may be only 11 Å thick", "the search is short and can miss the lowest arrangement, and the barriers have no image lowering or band bending", "the k-mesh is shifted to leave out the zone's centre, so states at a band's very edge aren't sampled; a negative barrier means that the Fermi level lies in the band, and its size is rough", "VASP supplied the band edges' small steps from the k-mesh to the true extrema, and the spin–orbit shift", "each face has one terminating atom for each of its outer atoms, and the search favoured arrangements that keep that layer on it under the contact"], "electron_barrier_eV": 3.26, "hole_barrier_eV": 2.03, "hse06_band_gap_eV": 5.3, "interface_energy_J_per_m2": 4.27, "interface_energy_with_no_reservoir_J_per_m2": 4.56, "values_are": "means over the cells", "cells_without_a_result": 0, "barrier_standard_error_eV": 0.17, "barrier_standard_error_is": "from the 0.17 eV by which such a contact's cells usually scatter", "chemical_potentials_against_the_elements_eV": {"C": 0.0, "Pt": -0.28, "Sn": -0.85}, "cells": [{"contact_face": "(100)", "contact_strains_percent": [-1.1, -1.1], "area_angstrom2": 31.7, "formula": "C95N10Pt20Sn8", "electron_barrier_eV": 3.26, "hole_barrier_eV": 2.03, "interface_energy_J_per_m2": 4.27, "k_mesh": [6, 6, 1], "largest_force_eV_per_angstrom": 0.338, "relaxation_settled": true, "thickest_mixed_layer_angstrom": 0.0, "contact_atoms": 28, "contact_atoms_over_3.6_angstrom_from_the_semiconductors": 20, "structure_from_the_learned_potential": {"lattice_angstrom": [[2.518, 5.035, 0.0], [-5.035, 2.518, 0.0], [-1.831, 1.803, 33.876]], "species": ["Pt", "Pt", "Pt", "Pt", "Sn", "Pt", "Sn", "Pt", "N", "N", "N", "N", "N", "C", "C", "C", "C", "C", "C", "C", "C", "C", "C", "C", "C", "C", "C", "C", "C", "C", "C", "C", "C", "C", "C", "C", "C", "C", "C", "C", "C", "C", "C", "C", "C", "C", "C", "C", "C", "C", "C", "C", "C", "C", "C", "C", "C", "C", "C", "C", "C", "C", "C", "C", "C", "C", "C", "C", "C", "C", "C", "C", "C", "C", "C", "C", "C", "C", "C", "C", "C", "C", "C", "C", "C", "C", "C", "C", "C", "C", "C", "C", "C", "C", "C", "C", "C", "C", "C", "C", "C", "C", "C", "C", "C", "C", "C", "C", "N", "N", "N", "N", "N", "Pt", "Sn", "Pt", "Sn", "Pt", "Pt", "Pt", "Pt", "Pt", "Sn", "Pt", "Sn", "Pt", "Pt", "Pt", "Pt", "Pt", "Sn", "Pt", "Sn"], "cartesian_positions_angstrom": [[-1.339, 1.936, -13.898], [-2.591, 5.753, -13.702], [-0.07, 4.394, -13.762], [-3.914, 3.256, -13.458], [-2.109, 4.02, -11.766], [-0.105, 6.127, -11.727], [2.156, 4.779, -11.528], [0.098, 2.671, -11.44], [0.017, 1.256, -9.781], [-2.557, 1.285, -9.716], [-2.536, 6.24, -9.696], [0.018, 3.821, -9.694], [-2.486, 3.74, -9.684], [-1.276, 1.278, -8.937], [-3.752, 3.771, -8.924], [-1.279, 6.292, -8.908], [-1.25, 3.774, -8.892], [1.269, 3.768, -8.885], [-3.789, 2.517, -8.001], [1.263, 5.045, -8.01], [-1.25, 2.516, -8.001], [-3.778, 5.022, -8.001], [-1.256, 5.035, -7.987], [-2.518, 2.515, -7.125], [-0.008, 0.007, -7.116], [0.005, 2.51, -7.111], [-2.52, 5.031, -7.114], [0.004, 5.046, -7.119], [-2.516, 6.294, -6.226], [0.001, 1.257, -6.22], [-2.515, 3.771, -6.228], [-0.004, 3.779, -6.231], [-2.519, 1.264, -6.227], [-3.773, 3.779, -5.335], [-1.257, 6.298, -5.333], [-1.26, 1.255, -5.335], [-1.257, 3.775, -5.336], [1.254, 3.775, -5.344], [-3.776, 2.522, -4.446], [-3.776, 5.039, -4.446], [-1.258, 2.513, -4.449], [-1.259, 5.037, -4.449], [1.258, 5.03, -4.449], [0.0, 5.036, -3.561], [-2.518, 2.518, -3.561], [-2.518, 5.036, -3.561], [0.0, 0.0, -3.561], [0.0, 2.518, -3.561], [0.0, 6.294, -2.67], [-2.518, 3.777, -2.67], [-2.518, 6.294, -2.67], [0.0, 1.259, -2.67], [0.0, 3.777, -2.67], [1.259, 3.777, -1.78], [-1.259, 1.259, -1.78], [-1.259, 3.777, -1.78], [-1.259, 6.294, -1.78], [-3.777, 3.777, -1.78], [1.259, 5.036, -0.89], [-1.259, 2.518, -0.89], [-1.259, 5.036, -0.89], [-3.777, 2.518, -0.89], [1.259, 2.518, -0.89], [-2.518, 5.036, 0.0], [0.0, 0.0, 0.0], [0.0, 2.518, 0.0], [0.0, 5.036, 0.0], [-2.518, 2.518, 0.0], [-2.518, 6.294, 0.89], [0.0, 1.259, 0.89], [0.0, 3.777, 0.89], [-2.518, 1.259, 0.89], [-2.518, 3.777, 0.89], [-1.259, 3.777, 1.78], [-1.259, 6.294, 1.78], [-3.777, 3.777, 1.78], [1.259, 3.777, 1.78], [-1.259, 1.259, 1.78], [-1.259, 5.036, 2.67], [-3.777, 2.518, 2.67], [1.259, 2.518, 2.67], [1.259, 5.036, 2.67], [-1.259, 2.518, 2.67], [0.0, 2.518, 3.561], [0.0, 5.036, 3.561], [-2.518, 2.518, 3.561], [-2.518, 5.036, 3.561], [0.0, 0.0, 3.561], [-0.003, 3.777, 4.444], [-2.519, 3.78, 4.448], [0.001, 6.294, 4.448], [-2.519, 6.292, 4.448], [-0.0, 1.258, 4.449], [-1.256, 1.258, 5.342], [1.25, 3.777, 5.342], [-3.782, 3.776, 5.339], [-1.255, 3.778, 5.334], [-1.257, 6.296, 5.334], [-3.779, 2.521, 6.217], [-1.255, 2.52, 6.222], [-1.25, 5.04, 6.214], [1.256, 5.03, 6.225], [1.247, 2.518, 6.224], [-2.513, 2.525, 7.115], [-2.511, 5.043, 7.107], [-2.524, 7.532, 7.136], [-0.002, 5.053, 7.141], [-0.014, 2.502, 7.154], [-2.488, 1.284, 7.898], [-2.46, 6.274, 7.921], [-2.566, 3.79, 7.923], [-0.025, 1.225, 7.935], [0.004, 3.788, 8.003], [-1.419, 3.87, 9.661], [1.509, 3.407, 9.744], [0.152, 1.146, 9.948], [-2.75, 1.653, 9.979], [0.528, 4.894, 11.685], [-3.128, 3.709, 11.969], [-1.964, 6.224, 11.908], [-0.671, 2.436, 12.123], [-0.017, 0.491, 14.001], [1.241, 3.064, 14.007], [-1.234, 4.424, 14.01], [-2.529, 1.835, 13.996], [0.628, 4.976, 16.051], [-1.896, 6.231, 16.079], [-3.151, 3.714, 16.06], [-0.633, 2.451, 15.992], [-0.078, 0.604, 18.092], [1.263, 3.083, 18.098], [-1.187, 4.291, 18.079], [-2.544, 1.844, 18.08]]}, "structure_relaxed_in_r2scan": {"lattice_angstrom": [[2.518, 5.035, 0.0], [-5.035, 2.518, 0.0], [-1.85, 1.82, 33.869]], "species": ["Pt", "Pt", "Pt", "Pt", "Sn", "Pt", "Sn", "Pt", "N", "N", "N", "N", "N", "C", "C", "C", "C", "C", "C", "C", "C", "C", "C", "C", "C", "C", "C", "C", "C", "C", "C", "C", "C", "C", "C", "C", "C", "C", "C", "C", "C", "C", "C", "C", "C", "C", "C", "C", "C", "C", "C", "C", "C", "C", "C", "C", "C", "C", "C", "C", "C", "C", "C", "C", "C", "C", "C", "C", "C", "C", "C", "C", "C", "C", "C", "C", "C", "C", "C", "C", "C", "C", "C", "C", "C", "C", "C", "C", "C", "C", "C", "C", "C", "C", "C", "C", "C", "C", "C", "C", "C", "C", "C", "C", "C", "C", "C", "C", "N", "N", "N", "N", "N", "Pt", "Sn", "Pt", "Sn", "Pt", "Pt", "Pt", "Pt", "Pt", "Sn", "Pt", "Sn", "Pt", "Pt", "Pt", "Pt", "Pt", "Sn", "Pt", "Sn"], "cartesian_positions_angstrom": [[-1.319, 1.945, -13.943], [-2.547, 5.728, -13.702], [-0.022, 4.399, -13.868], [-3.9, 3.261, -13.504], [-2.086, 3.949, -11.779], [-0.202, 6.115, -11.815], [2.134, 4.82, -11.56], [0.191, 2.691, -11.55], [0.007, 1.272, -9.794], [-2.555, 1.281, -9.749], [-2.536, 6.251, -9.707], [0.028, 3.813, -9.716], [-2.49, 3.728, -9.689], [-1.271, 1.272, -8.945], [-3.765, 3.773, -8.94], [-1.275, 6.297, -8.929], [-1.242, 3.769, -8.909], [1.263, 3.767, -8.896], [-3.78, 2.518, -8.013], [1.249, 5.04, -8.011], [-1.255, 2.513, -8.006], [-3.781, 5.025, -8.006], [-1.253, 5.036, -8.007], [-2.518, 2.51, -7.124], [-0.003, 0.003, -7.132], [0.0, 2.504, -7.112], [-2.517, 5.034, -7.126], [-0.007, 5.046, -7.119], [-2.523, 6.297, -6.233], [-0.001, 1.249, -6.222], [-2.515, 3.773, -6.235], [0.001, 3.776, -6.233], [-2.522, 1.261, -6.221], [-3.771, 3.774, -5.338], [-1.266, 6.295, -5.342], [-1.261, 1.26, -5.337], [-1.258, 3.778, -5.342], [1.256, 3.775, -5.341], [-3.776, 2.515, -4.448], [-3.777, 5.035, -4.448], [-1.26, 2.519, -4.448], [-1.257, 5.038, -4.45], [1.255, 5.035, -4.449], [0.0, 5.036, -3.561], [-2.518, 2.518, -3.561], [-2.518, 5.036, -3.561], [0.0, 0.0, -3.561], [0.0, 2.518, -3.561], [0.0, 6.294, -2.67], [-2.518, 3.777, -2.67], [-2.518, 6.294, -2.67], [0.0, 1.259, -2.67], [0.0, 3.777, -2.67], [1.259, 3.777, -1.78], [-1.259, 1.259, -1.78], [-1.259, 3.777, -1.78], [-1.259, 6.294, -1.78], [-3.777, 3.777, -1.78], [1.259, 5.036, -0.89], [-1.259, 2.518, -0.89], [-1.259, 5.036, -0.89], [-3.777, 2.518, -0.89], [1.259, 2.518, -0.89], [-2.518, 5.036, 0.0], [0.0, 0.0, 0.0], [0.0, 2.518, 0.0], [0.0, 5.036, 0.0], [-2.518, 2.518, 0.0], [-2.518, 6.294, 0.89], [0.0, 1.259, 0.89], [0.0, 3.777, 0.89], [-2.518, 1.259, 0.89], [-2.518, 3.777, 0.89], [-1.259, 3.777, 1.78], [-1.259, 6.294, 1.78], [-3.777, 3.777, 1.78], [1.259, 3.777, 1.78], [-1.259, 1.259, 1.78], [-1.259, 5.036, 2.67], [-3.777, 2.518, 2.67], [1.259, 2.518, 2.67], [1.259, 5.036, 2.67], [-1.259, 2.518, 2.67], [0.0, 2.518, 3.561], [0.0, 5.036, 3.561], [-2.518, 2.518, 3.561], [-2.518, 5.036, 3.561], [0.0, 0.0, 3.561], [-0.0, 3.775, 4.445], [-2.516, 3.778, 4.453], [0.002, 6.296, 4.452], [-2.514, 6.293, 4.453], [-0.002, 1.257, 4.45], [-1.257, 1.252, 5.348], [1.255, 3.777, 5.343], [-3.784, 3.777, 5.342], [-1.249, 3.771, 5.34], [-1.253, 6.294, 5.344], [-3.776, 2.522, 6.228], [-1.25, 2.517, 6.232], [-1.252, 5.031, 6.221], [1.26, 5.026, 6.239], [1.253, 2.515, 6.234], [-2.509, 2.527, 7.132], [-2.503, 5.028, 7.12], [-2.518, 7.533, 7.155], [-0.002, 5.043, 7.155], [-0.01, 2.5, 7.172], [-2.47, 1.279, 7.906], [-2.471, 6.268, 7.926], [-2.559, 3.794, 7.944], [-0.025, 1.217, 7.974], [-0.006, 3.782, 8.012], [-1.435, 3.96, 9.765], [1.473, 3.374, 9.773], [0.156, 1.044, 10.036], [-2.677, 1.678, 10.001], [0.503, 4.878, 11.726], [-3.131, 3.727, 12.068], [-1.953, 6.242, 11.9], [-0.685, 2.418, 12.189], [-0.003, 0.434, 14.022], [1.229, 3.07, 13.996], [-1.246, 4.476, 14.035], [-2.521, 1.838, 14.018], [0.638, 4.986, 16.022], [-1.886, 6.248, 16.16], [-3.146, 3.735, 16.046], [-0.628, 2.463, 15.952], [-0.106, 0.681, 18.072], [1.276, 3.11, 18.084], [-1.158, 4.264, 18.052], [-2.549, 1.854, 18.082]]}}], "notes_on_the_results": {"notes": ["the search could add or remove atoms at the chemical potentials given, as if from a reservoir, and the interface energy includes what that gained; had the two crystals been their only source, with pure elements left over, the same cells would give 4.56 J/m², or less if those elements reacted in turn"]}, "run_times": ["structure search with the learned potential PET-MAD (133 atoms): 1,139 s on 16 vCPUs (AMD EPYC).", "r²SCAN relaxation in our DFT code (133 atoms): 133 s on 16 vCPUs (Intel Xeon).", "r²SCAN single point in our DFT code (133 atoms): 601 s on 16 vCPUs (Intel Xeon)."]}